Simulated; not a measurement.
{"subject": "Segregation of W in place of Al to the metastable form of the coincidence interface of RuAl(110) with O-terminated α-quartz SiO2(0001)", "series": ["Guests in place of Al at the metastable form of the coincidence interface of RuAl(110) with O-terminated α-quartz SiO2(0001), in which the guest changes", "W in place of Al at the interfaces of RuAl (CsCl type), in which the other material or the faces that meet changes"], "method": "Plane-wave PAW r²SCAN, at a cutoff of 540 eV, with no spin–orbit coupling, zero-point energy or entropy. The periodic cell has 234 sites and one guest for every 1.26 nm² of the interface, 8.4 Å from its images. Its size is fixed, and its second interface, whose atoms are held, is 13.8 Å away across the RuAl. The learned potential PET-MAD proposed forms at the interface from 73 starts. r²SCAN relaxed 7 of those forms, mostly the likeliest to be lowest. The perfect crystal, in a cell of 128 sites, was searched likewise. Throughout, the perfect crystal included, the guest replaces one Al atom. It may prefer another sort of site, which isn't compared here. A guest beside a vacancy wasn't tried, and a large one may lie lower there. Nor was it tried on the sites of the SiO2 or inside that, where it may lie lower. Relaxations ran to 0.015 eV/Å, looser than the program's default, on 3 k-points with a Gaussian smearing of 0.25 eV. Each energy is a single point on 19 k-points, at a smearing of 0.15 eV, with a search for lower electronic states, extrapolated to no smearing. In those the program solves a few k-points and interpolates to the rest, which isn't its default, and the search's trials take a coarser mesh. The other cells' meshes are about as dense. The other methods are such single points on r²SCAN's lowest structures, scaled to their own volume of RuAl: PBEsol (510 eV, lengths × 0.9975) and RPBE (510 eV, lengths × 1.0131). Neighbours are an element's atoms up to 1.25 times as far as its nearest. A segregation energy is a form's energy less that of the guest's lowest form in the perfect crystal, so a negative one means that the interface binds it. Whether the guest would dissolve or precipitate isn't tested.", "known_errors": "In our tests on 6 cases at interfaces, twice the area moved the lowest segregation energy by 0.04 eV on average (8% of the mean size, and at most 0.11 eV), and the change in the work of separation by 0.07 eV on average (8% of the mean size, and at most 0.18 eV). Harder searches on other potentials found a form over 0.05 eV lower, in the bulk or at the interface, in none of 20 random cases, and on the faces in 4 of 20. None of those tests had a compound wire or SiO2. ", "lab_check": "Too few measurements could be compared to pass or fail our segregation energies at interfaces. Against the only one, a loosely measured enthalpy at Al's interface with Al₂O₃, r²SCAN bound the guest too weakly, by 57% of the measured size.", "clean_interface": {"method": "r²SCAN", "surface_cells_of_wire_and_partner": [10, 6], "angle_between_their_shortest_lattice_vectors_deg": 0.0, "wire_strain_percent": 0, "partner_principal_strains_percent": [1.1, -1.0], "wire_thickness_A": 13.8, "partner_thickness_A": 10.8, "wire_atoms_in_a_full_layer": 20, "wire_atoms_added_at_the_interface": 12, "wires_outer_layers": [{"atoms": 12, "spacing_from_the_partners_first_layer_A": 1.1}], "pairs_across_the_interface": {"Al-O": {"shortest_A": 1.73, "within_2.24_A": {"pairs_per_nm2": 11.9, "mean_A": 1.87}}, "Al-Si": {"shortest_A": 2.62, "within_2.78_A": {"pairs_per_nm2": 0.8, "mean_A": 2.62}}, "Ru-O": {"shortest_A": 2.02, "within_2.54_A": {"pairs_per_nm2": 5.6, "mean_A": 2.19}}, "Ru-Si": {"shortest_A": 2.67, "within_3.08_A": {"pairs_per_nm2": 1.6, "mean_A": 2.83}}}, "work_of_separation_J_m2": 5.75, "parted_face": "The faces keep the interface's own arrangement or number of atoms, so they aren't both perfect.", "work_of_adhesion_against_a_perfect_face_J_m2": 5.1, "work_of_parting_one_layer_within_the_wire_J_m2": 2.83, "bonds_that_the_partners_bare_face_formed_A": {"O-O": [1.45, 1.61, 1.61, 1.62, 1.62]}, "partner": "Every layer of it has distorted, by 0.16 to 1.11 Å.", "doubts": ["Some of these results are doubtful; see the notes after them."], "found_by": "learned potentials' searches over translations and the number of the wire's formula units, with the lowest forms relaxed in r²SCAN. The orientation and termination were chosen, and the interface was kept sharp.", "antisites": "The clean interface already has Ru on sites of the crystal's Al (0.5 to 2.6 Å from the plane). Sites here are named by their atoms in the clean cell. So a guest or vacancy in such an atom's place is really on the other sublattice, and its binding includes that antisite's removal, while the other element in its place restores the crystal's order.", "notes_on_the_results": {"doubts": ["It has an electronic state 0.21 eV a cell below the one in which it was relaxed."]}}, "doubts": ["Some of these results are doubtful; see the notes after them."], "in_the_perfect_crystal": [{"form": "in place of Al", "r²SCAN": {"site_without_the_guest": {"neighbours": "8 Ru at a mean 2.58 Å and 6 Al at a mean 2.98 Å", "Voronoi_volume_A3": 13.3}, "guest_to_neighbours_A": {"Ru": [2.59, 2.59, 2.59, 2.59, 2.59, 2.59, 2.59, 2.59], "Al": [3.0, 3.0, 3.0, 3.0, 3.0, 3.0]}, "guest_Voronoi_volume_A3": 13.5, "largest_move_of_the_host_A": 0.03, "guest_Bader_charge_e": 0.91}}], "at_the_interface": [{"form": "in place of Al, 2.6 Å from the plane", "such_places_per_nm2": 0.79, "r²SCAN": {"site_without_the_guest": {"neighbours": "10 Ru at a mean 2.67 Å and 4 Al at a mean 3.22 Å", "Voronoi_volume_A3": 14.4}, "guest_to_neighbours_A": {"Ru": [2.46, 2.58, 2.58, 2.61, 2.61, 2.67, 2.68, 2.75, 2.87, 3.05], "Al": [3.01, 3.11, 3.17, 3.71]}, "guest_Voronoi_volume_A3": 14.7, "largest_move_of_the_host_A": 0.16, "guest_Bader_charge_e": 0.96, "segregation_energy_eV": 0.41}}, {"form": "in place of Al, 2.6 Å from the plane", "such_places_per_nm2": 0.79, "r²SCAN": {"site_without_the_guest": {"neighbours": "9 Ru at a mean 2.67 Å and 4 Al at a mean 3.01 Å", "Voronoi_volume_A3": 14.8}, "guest_to_neighbours_A": {"Ru": [2.54, 2.55, 2.55, 2.58, 2.62, 2.62, 2.66, 2.93, 2.98], "Al": [2.95, 3.04, 3.05, 3.13]}, "guest_Voronoi_volume_A3": 14.8, "largest_move_of_the_host_A": 0.11, "guest_Bader_charge_e": 0.9, "segregation_energy_eV": 0.57}}, {"form": "in place of Al, 2.6 Å from the plane", "such_places_per_nm2": 0.79, "r²SCAN": {"site_without_the_guest": {"neighbours": "7 Ru at a mean 2.58 Å, 7 Al at a mean 3.21 Å and 2 O at a mean 3.58 Å", "Voronoi_volume_A3": 15.0}, "guest_to_neighbours_A": {"Ru": [2.52, 2.52, 2.55, 2.56, 2.59, 2.64, 2.64], "Al": [2.96, 3.02, 3.06, 3.2, 3.29, 3.46, 3.48], "O": [3.41, 3.8]}, "guest_Voronoi_volume_A3": 14.9, "largest_move_of_the_host_A": 0.22, "guest_Bader_charge_e": 0.91, "segregation_energy_eV": 0.63}}, {"form": "in place of Al, 2.8 Å from the plane", "such_places_per_nm2": 0.79, "r²SCAN": {"site_without_the_guest": {"neighbours": "6 Ru at a mean 2.56 Å, 6 Al at a mean 2.93 Å and 1 O at a mean 3.29 Å", "Voronoi_volume_A3": 14.6}, "guest_to_neighbours_A": {"Ru": [2.45, 2.49, 2.53, 2.6, 2.61, 2.64], "Al": [2.9, 2.94, 2.94, 2.95, 2.96, 3.05], "O": [3.32]}, "guest_Voronoi_volume_A3": 14.6, "largest_move_of_the_host_A": 0.11, "guest_Bader_charge_e": 0.63, "segregation_energy_eV": 0.74}}, {"form": "in place of Al, 2.6 Å from the plane (the roomiest site)", "such_places_per_nm2": 0.79, "r²SCAN": {"site_without_the_guest": {"neighbours": "6 Ru at a mean 2.59 Å and 5 Al at a mean 2.98 Å", "Voronoi_volume_A3": 17.2}, "guest_to_neighbours_A": {"Ru": [2.51, 2.52, 2.58, 2.59, 2.59, 2.62], "Al": [2.94, 2.95, 2.98, 3.0, 3.17]}, "guest_Voronoi_volume_A3": 17.1, "largest_move_of_the_host_A": 0.2, "guest_Bader_charge_e": 0.79, "segregation_energy_eV": 0.86}}, {"form": "in place of Al, 2.7 Å from the plane", "such_places_per_nm2": 0.79, "r²SCAN": {"site_without_the_guest": {"neighbours": "7 Ru at a mean 2.61 Å, 5 Al at a mean 2.96 Å and 1 O at a mean 3.22 Å", "Voronoi_volume_A3": 15.1}, "guest_to_neighbours_A": {"Ru": [2.49, 2.51, 2.55, 2.58, 2.59, 2.65, 2.84], "Al": [2.93, 2.94, 3.0, 3.01, 3.07], "O": [3.28]}, "guest_Voronoi_volume_A3": 15.3, "largest_move_of_the_host_A": 0.21, "guest_Bader_charge_e": 0.77, "segregation_energy_eV": 1.0}}, {"form": "in place of Al, 3.0 Å from the plane (the tightest site)", "such_places_per_nm2": 0.79, "r²SCAN": {"site_without_the_guest": {"neighbours": "8 Ru at a mean 2.52 Å and 4 Al at a mean 2.95 Å", "Voronoi_volume_A3": 12.6}, "guest_to_neighbours_A": {"Ru": [2.42, 2.43, 2.44, 2.58, 2.6, 2.6, 2.63, 2.69], "Al": [2.86, 2.86, 3.03, 3.19]}, "guest_Voronoi_volume_A3": 13.0, "largest_move_of_the_host_A": 0.39, "guest_Bader_charge_e": 0.76, "segregation_energy_eV": 1.09}}], "lowest_form": {"segregation_energy_eV": {"r²SCAN": 0.41, "PBEsol": 0.23, "RPBE": 0.29}, "agreement": "The methods agree on the sign. In r²SCAN, PBEsol and RPBE the guest prefers the bulk. They span 0.18 eV, or 44% of the largest."}, "cohesion": {"method": "The cell is parted between its two materials by 13 Å of vacuum, with a dipole correction, and relaxed. The change in the work of separation is the guest's energy on the faces less that in its lowest form at the interface (Rice and Wang's measure), so a positive one strengthens it and a negative one embrittles it. This is ideal brittle parting, with no plasticity, and it matters only as far as the guest gathers there. r²SCAN relaxed 3 of the potential's forms on the faces. The two materials stay joined at the cell's second interface.", "lab_check": "This sort missed its lab check, of the sign of a guest's effect on adhesion. With the guest in the lowest form that counted on either face, r²SCAN (in some cases r²SCAN+rVV10) had the right sign in 12 of 13 cases where it lowers a measured adhesion, and in 6 of 11 where it raises one (3 of 11 before we found values on oxides' faces unsound, and stopped counting them). With the guest kept on the wire's face those were 9 of 13 and 9 of 11. Most of the measurements are loose, and a bare face can be far more reactive than a real one.", "doubts": ["The bare oxygen-rich face is far more reactive than a real one, and the lowest way of pairing its oxygens wasn't searched for.", "Some of these results are doubtful; see the notes after them."], "with_the_guest_on_the_face_of_the_wire": {"form": "in place of Al, 2.1 Å beneath the outermost plane of the face of RuAl", "r²SCAN": {"site_without_the_guest": {"neighbours": "10 Ru at a mean 2.68 Å and 3 Al at a mean 3.05 Å", "Voronoi_volume_A3": 14.4}, "guest_to_neighbours_A": {"Ru": [2.47, 2.52, 2.56, 2.56, 2.57, 2.6, 2.61, 2.93, 3.06, 3.06], "Al": [3.04, 3.04, 3.06]}, "guest_Voronoi_volume_A3": 14.5, "largest_move_of_the_host_A": 0.07, "guest_Bader_charge_e": 0.98, "change_in_work_function_eV": -0.05, "segregation_energy_eV": 0.49}, "change_in_work_of_separation_eV_per_guest": {"r²SCAN": 0.08, "PBEsol": 0.11, "RPBE": 0.07}, "at_this_coverage": {"r²SCAN": {"J_m2": 0.01, "percent_of_the_clean_work": 0.2}}, "agreement": "The methods agree on the sign. In r²SCAN, PBEsol and RPBE it raises the work of this parting, which may not be the easiest. They span 0.04 eV, or 36% of the largest."}, "with_the_guest_on_the_face_of_the_other_material": "No value is given. That parting may be the easier one.", "notes_on_the_results": {"doubts": ["In r²SCAN, PBEsol and RPBE, on the faces, the cell without the guest is magnetic, and the guest can change its moments.", "The clean RuAl parts more easily within itself, so this isn't where the joint would break, and its own atoms may also gain by staying on the other face.", "So its faces are metastable, and the value of a guest that disturbs them is unsure by up to about 2.1 eV."]}}, "structure": {"about": "The lowest form at the interface, relaxed in r²SCAN, in Å, from the guest outwards. The interface is normal to z.", "cell": [[0.0, 8.436, 0.0], [-14.914, 0.0, 0.0], [-0.378, -0.368, 24.604]], "atoms": "W 0.00 0.00 0.00; Ru -1.48 -0.31 1.95; Ru 1.33 -2.21 -0.06; Ru 1.41 -0.09 -2.16; Ru 1.53 2.11 -0.10; Ru -1.56 -0.08 -2.09; Ru -1.76 2.00 -0.03; Ru -0.09 2.02 1.76; Ru -1.62 -2.22 0.04; Ru 2.86 0.03 -0.08; Al -0.12 2.03 -2.22; Ru -0.07 -2.22 2.09; Al -0.14 -2.21 -2.19; Al -3.16 -0.19 -0.03; Al 2.81 -1.45 1.94; O 1.67 -1.54 3.37; Al -0.25 4.12 -0.06; Al 2.90 -2.20 -2.22; Al 2.95 2.04 -2.30; Al -0.13 -0.09 -4.30; Al -3.13 2.02 -2.28; O -2.87 0.79 3.22; Al -3.11 -2.21 -2.18; Al -2.82 2.43 2.38; Al 3.50 1.69 2.13; O 3.29 0.20 3.06; O -1.36 2.79 3.41; Al -3.24 -2.64 2.10; Ru 1.50 4.07 1.81; Si 2.29 -0.34 4.25; Ru 4.34 -2.20 0.05; Ru 1.35 4.12 -2.21; Ru 4.38 -0.09 -2.16; Ru -4.48 2.00 0.07; Ru -1.62 4.11 -2.17; Ru 1.38 2.00 -4.30; Ru 4.53 2.09 -0.11; O 1.20 0.72 4.79; Ru 1.38 -2.17 -4.30; Ru -1.59 2.01 -4.32; O 0.38 -3.71 3.39; Ru -4.55 -0.10 -2.18; Ru -1.60 -2.19 -4.28; Al 2.93 4.18 -0.40; Al 2.91 -0.08 -4.31; Ru -4.72 -2.21 0.03; Al -3.17 4.18 -0.20; Al -3.08 -0.09 -4.29; Si -3.35 -0.35 4.26; O -4.18 -1.47 3.35; O -2.17 -1.09 5.11; Si -0.56 3.82 4.34; Al 5.82 -0.15 -0.03; Ru 3.81 -4.17 1.79; Al -0.12 4.13 -4.32; O 3.98 2.77 3.50; Al -6.09 0.04 -0.25; Al -5.60 -1.24 2.10; O 0.42 3.12 5.42; Si 1.06 1.78 6.02; O 3.18 -0.87 5.48; O -3.72 -4.25 3.03; O -1.60 -3.65 5.10; Ru 4.43 4.16 -2.28; Ru 4.37 -2.18 -4.30; Ru 4.38 2.03 -4.38; Ru 1.42 -0.10 -6.40; Ru -4.62 4.12 -2.20; Ru -1.60 -0.08 -6.40; Ru -4.60 2.02 -4.32; Al 5.89 -2.18 -2.15; Al 5.87 2.04 -2.33; Si -1.59 -2.32 6.01; Al 2.86 4.14 -4.34; Ru -4.57 -2.20 -4.31; Al -3.09 4.13 -4.30; Al -6.18 1.79 1.94; Al 5.97 -2.30 2.06; Al -0.08 2.02 -6.44; Al -6.08 2.02 -2.16; Al -0.13 -2.18 -6.44; O -4.28 0.45 5.31; Al -6.09 -2.18 -2.26; O -0.08 -2.06 6.54; O 3.78 -3.41 4.91; O 6.17 -1.12 3.31; O -6.45 0.16 2.94; O -2.37 1.86 6.55; Al 5.92 -4.19 -0.14; O 0.08 1.22 7.18; Al 5.86 -0.08 -4.34; Al -6.09 4.02 -0.08; Al 2.84 2.05 -6.45; O 2.53 2.02 6.65; O -5.99 2.83 3.32; Al 2.90 -2.21 -6.45; Al -3.10 2.03 -6.43; Al -6.08 -0.09 -4.27; Al -3.05 -2.20 -6.41; Si 3.61 -2.31 6.08; O 5.65 -3.76 3.04; Ru 7.20 2.03 -0.06; Si -5.00 3.83 4.06; Si -3.94 1.79 6.15; O -4.29 3.12 5.33; Si 4.81 3.96 4.24; Ru 7.31 -0.08 -2.20; Ru -7.42 -2.16 0.06; Ru 4.34 -0.07 -6.44; Ru 1.36 4.15 -6.43; Ru -1.58 4.13 -6.43; Ru -4.59 -0.09 -6.37; O 2.44 -2.80 7.07; Si -1.38 1.54 7.79; O 6.56 1.07 4.69; O -2.52 -2.61 7.30; Si 0.98 -2.51 7.69; O -5.86 -3.35 4.63; Si 7.25 -0.23 4.05; Al 5.89 4.14 -4.34; Al 0.00 -0.05 -8.43; Al -6.08 4.14 -4.32; O -4.97 -2.01 6.70; O 5.74 3.41 5.43; Si 3.66 1.55 7.71; O 5.08 1.34 6.94; O -6.90 -1.03 5.23; Ru 7.38 4.14 -2.20; O 5.02 -2.11 6.84; Ru 7.37 2.03 -4.34; Ru 7.34 -2.19 -4.32; O -1.92 0.25 8.58; Ru 4.38 4.13 -6.43; Si 6.23 1.98 5.98; Ru -4.57 4.14 -6.41; Si -6.30 -2.38 5.85; Ru -1.58 2.00 -8.56; O 1.08 -1.32 8.77; Ru 1.37 -2.20 -8.56; Al 5.83 -2.18 -6.43; Ru 1.39 2.03 -8.60; Al 5.89 2.02 -6.48; Al -3.18 -0.03 -8.41; Al 2.87 -0.09 -8.58; O 3.23 0.17 8.45; O -4.80 1.70 7.50; Ru -1.61 -2.11 -8.69; Al -6.08 2.03 -6.44; Al -6.07 -2.20 -6.43; Si -4.00 -2.46 7.90; O 0.55 -3.90 8.41; O -1.36 2.80 8.81; Al -0.11 4.12 -8.58; Ru 7.35 -0.09 -6.42; Si 2.14 -0.36 9.53; Ru 4.34 2.04 -8.56; Al 2.85 4.14 -8.48; Al -3.02 4.13 -8.48; Ru -4.52 -2.22 -8.54; Ru 4.39 -2.21 -8.63; Ru -4.62 2.08 -8.60; O 3.77 2.71 8.83; O -3.98 -1.34 9.06; Si -2.93 -0.29 9.72; O -7.32 2.20 6.81; Al 5.79 -0.06 -8.49; Si 6.20 -2.70 7.76; Si -0.41 3.89 9.54; O 1.39 0.90 10.18; Si -6.33 1.74 7.99; Al -6.02 -0.11 -8.45; O -4.54 -3.84 8.53; Ru -1.60 -0.22 -10.35; O -7.39 -2.99 6.88; Ru 7.34 4.14 -6.43; O -1.28 -3.35 10.16; Ru 1.07 -0.08 -10.74; Al -0.13 2.20 -10.61; O -6.74 0.27 8.50; Al 0.02 -2.47 -10.59; O 5.75 -4.09 8.44; Al 2.81 -1.91 -10.52; O -3.79 0.92 10.36; Al 2.88 1.76 -10.60; Al -3.01 1.89 -10.56; O -2.10 -0.99 10.90; O 6.47 -1.63 8.95; Al 5.88 4.13 -8.54; O 2.81 -1.18 10.74; O 0.41 3.19 10.74; Al -6.13 4.18 -8.46; Si 4.72 3.79 9.55; O 3.85 -3.44 10.17; Ru 7.30 -2.17 -8.55; Ru -4.60 -0.07 -10.53; Ru 7.40 1.98 -8.63; Al -3.28 -2.21 -10.84; O -6.39 2.79 9.21; Ru 1.63 4.08 -10.68; Ru -1.74 4.15 -10.65; Si 0.99 1.84 11.42; Ru 4.57 -0.10 -10.72; Si -1.52 -2.39 11.44; Si -5.40 3.95 9.73; O 6.21 0.72 10.19; Si 7.23 -0.39 9.62; Ru -4.62 4.02 -10.43; Ru 4.28 4.22 -10.56; Al 5.78 2.18 -10.48; Si 3.52 -2.45 11.41; O -4.39 3.40 10.85; Al -6.03 -2.24 -10.43; O 0.32 1.44 -12.20; Si -3.90 2.03 11.51; O 0.17 -1.74 -12.24; O 5.53 3.14 10.77; Al 5.95 -2.29 -10.86; O -2.21 2.54 -12.16; O -6.35 -3.38 10.42; Al -6.15 1.95 -10.90; O -2.23 -2.75 -12.21; O 2.58 2.64 -12.17; O 3.00 -2.86 -12.05; Ru 7.37 -0.11 -10.44; O -6.78 -0.87 10.88; O -4.57 1.92 -11.90; Si 6.04 1.76 11.42; O -4.81 -1.84 -12.03; O 4.79 -1.90 12.26; O 5.36 1.54 -12.11; Si -6.47 -2.28 11.57; Ru 7.42 4.11 -10.63; O -7.25 -2.30 -11.92; O -7.53 2.12 12.27"}, "notes_on_the_results": {"doubts": ["The clean interface is only metastable. ", "In r²SCAN, at the interface, the final single point has forces of up to 0.39 eV/Å, so the form may lie somewhat lower.", "In r²SCAN and RPBE, at the interface, the cell without the guest is magnetic, which may be an artefact."]}, "run_times": ["relaxations with the learned potential PET-MAD, which propose the guest's sites, 3 runs (128 to 234 atoms): 54 to 1,016 s each on 16 vCPUs (AMD EPYC).", "r²SCAN relaxation, 2 runs (128 atoms): 159 to 178 s each on 8 vCPUs (AMD EPYC).", "r²SCAN single point, with a search for lower electronic states, in the DFT code, 10 runs (128 to 234 atoms): 33 to 346 s each on one H100.", "r²SCAN single point, with a search for lower electronic states, in the DFT code (128 atoms): 488 s on 16 vCPUs (AMD EPYC 9755).", "PBEsol stresses of the perfect crystal, for its lattice, in the DFT code (2 atoms): 5 s on 16 vCPUs (AMD EPYC).", "PBEsol single point, with a search for lower electronic states, in the DFT code (128 atoms): 101 s on 16 vCPUs (AMD EPYC).", "PBEsol single point, with a search for lower electronic states, in the DFT code, 3 runs (128 to 234 atoms): 25 to 109 s each on one H200.", "RPBE stresses of the perfect crystal, for its lattice, in the DFT code (2 atoms): 5 s on 16 vCPUs (AMD EPYC).", "RPBE single point, with a search for lower electronic states, in the DFT code (128 atoms): 242 s on 16 vCPUs (AMD EPYC 9755).", "RPBE single point, with a search for lower electronic states, in the DFT code, 3 runs (128 to 234 atoms): 24 to 135 s each on one H200.", "r²SCAN relaxation, 9 runs (234 atoms): 415 to 1,738 s each on 16 vCPUs (AMD EPYC, AMD EPYC 9755, Intel Xeon).", "r²SCAN single point, with a search for lower electronic states, in the DFT code, 2 runs (234 atoms): 211 to 313 s each on one H200.", "r²SCAN relaxation, 5 runs (234 atoms): 46 to 117 s each on one H100.", "PBEsol single point, with a search for lower electronic states, in the DFT code, 2 runs (234 atoms): 42 to 141 s each on one H100.", "RPBE single point, with a search for lower electronic states, in the DFT code, 2 runs (234 atoms): 126 to 132 s each on one H100.", "r²SCAN relaxation (234 atoms): 61 s on one H200.", "r²SCAN relaxation, in which at least one calculation stopped for want of memory, 3 runs: 434 to 738 s each on 16 vCPUs (AMD EPYC, Intel Xeon)."]}